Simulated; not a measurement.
{"formula": "CsCuZrSe3", "space_group": "Cmcm", "property": "spin–orbit splittings at the band edges", "method": {"name": "r²SCAN with spin–orbit coupling", "program": "dft", "known_error": "In our tests on 11 semiconductors with no atom heavier than tellurium, r²SCAN's split-off energies were typically 5% under the measured ones (in Carrier and Wei, arXiv:cond-mat/0403409), while its gaps are usually too narrow, and its spin splittings have had only one test against measurement (Sakano et al., arXiv:1205.3005)."}, "notes": ["The bands, and so the gap, were made self-consistent with spin–orbit coupling, with no atom moved.", "The crystal has an inversion, which with time reversal keeps every level twofold, so no band's spins are split.", "The remaining notes are on the crystal's structure and ground state.", "r²SCAN+rVV10 puts Cu's and Ag's filled d levels too high, so such a compound's gap is typically 0.6 to 1.1 eV too narrow, and can close."], "structure": {"cell": {"a": 3.902, "b": 15.871, "c": 10.21}, "sites": [["Cs", "4c", 0, 0.2556, 0.25], ["Cu", "4c", 0, 0.534, 0.25], ["Zr", "4a", 0, 0, 0], ["Se", "4c", 0, 0.9418, 0.25], ["Se", "8f", 0, 0.3854, 0.5511]], "relaxed_in": "r²SCAN+rVV10", "starting_structure": "a measured one from the Crystallography Open Database"}, "values": {"r²SCAN_gap_without_the_coupling_eV": 0.51, "r²SCAN_gap_with_the_coupling_eV": 0.48, "valence_top_at": "Γ", "conduction_bottom_at": "Γ", "valence_spin_splitting_meV": 0, "valence_spin_splitting_coefficient_α_eV_Å": 0, "conduction_spin_splitting_meV": 0, "conduction_spin_splitting_coefficient_α_eV_Å": 0}, "ground_state": {"method": "r²SCAN+rVV10", "program": "dft", "energy_above_hull_meV_per_atom": 0, "magnetic_order": "none"}, "notes_on_the_results": {"notes": ["Without the coupling, neither edge is a threefold level that lies clear of the other bands, so no split-off energy is given."]}, "run_times": {"this_property": ["r²SCAN single point, 2 runs (12 atoms): 14 s (48 k-points) and 19 s (120 k-points) on 4 vCPUs (AMD EPYC).", "r²SCAN single point with band energies (12 atoms, 80 k-points, bands at 99 k-points): 15 s on 16 vCPUs (AMD EPYC).", "r²SCAN single point with band energies (12 atoms, 80 k-points, bands at 8 k-points): 19 s on 4 vCPUs (AMD EPYC).", "r²SCAN+SOC single point with band energies (12 atoms, 81 k-points, with a search for the band edges over many further k-points): 22 s on 16 vCPUs (AMD EPYC).", "Together these used 13 vCPU-minutes."]}}